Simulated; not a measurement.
{"material": "amorphous Ge₂₃Si₅Te₆₂Se₁₀", "nominal_atomic_percent": {"Ge": 23.0, "Se": 10.0, "Si": 5.0, "Te": 62.0}, "how_its_cells_were_made": "A learned potential (a NEP) cooled 6 melts of about 100 atoms (starting temperature 1200 K) at 0.7 K/ps, under 0.3 GPa, and another, PET-MAD, annealed them. VASP, in r²SCAN+rVV10 without spin, then relaxed each glass's atoms and volume at 0 K. The melts were cooled under a load, which was chosen to bring six trial glasses near their measured densities. So fast a quench leaves more disorder than a real glass has, and the composition may really crystallise or unmix.", "cell": "Number 4 of 6. One cell's values scatter about the glass's.", "atoms_in_the_cell": {"Ge": 23, "Se": 10, "Si": 5, "Te": 62}, "structure": {"method": "A learned potential's quench, last relaxed in r²SCAN+rVV10 by our DFT code.", "cubic_cell_side_angstrom": 15.037, "positions_angstrom": {"Ge": [[5.67, 9.49, 13.84], [1.4, 1.79, 7.53], [10.05, 4.83, 4.44], [1.91, 14.04, 4.97], [13.59, 5.6, 8.58], [8.22, 8.37, 4.55], [10.96, 11.6, 11.54], [1.53, 10.36, 5.25], [13.97, 3.76, 0.07], [13.65, 12.01, 6.53], [5.66, 7.68, 1.91], [9.89, 11.36, 6.29], [14.78, 1.08, 13.74], [10.23, 14.96, 4.45], [1.77, 2.98, 2.91], [7.56, 12.88, 13.05], [1.77, 8.27, 1.92], [11.31, 7.65, 6.7], [1.39, 13.1, 8.31], [9.57, 14.15, 0.69], [13.73, 10.39, 14.46], [7.76, 6.5, 1.23], [14.11, 2.82, 10.32]], "Se": [[0.68, 3.27, 13.51], [12.55, 12.08, 9.59], [1.95, 6.29, 11.4], [0.4, 7.47, 8.08], [1.22, 12.94, 10.75], [9.46, 7.11, 2.91], [8.93, 7.53, 6.64], [13.74, 5.03, 11.04], [5.56, 7.07, 13.51], [13.33, 1.52, 0.54]], "Si": [[3.04, 4.51, 10.51], [2.17, 0.02, 1.58], [7.68, 6.59, 12.74], [2.27, 7.24, 9.31], [14.21, 11.97, 11.11]], "Te": [[12.02, 9.95, 5.51], [3.61, 9.35, 9.74], [2.57, 10.66, 1.25], [2.91, 4.05, 5.0], [12.46, 5.99, 5.12], [5.8, 7.39, 4.5], [7.42, 0.19, 1.74], [14.91, 7.69, 0.13], [0.15, 4.85, 2.16], [7.54, 12.81, 9.22], [3.72, 13.63, 2.94], [14.84, 9.54, 11.46], [0.32, 3.72, 6.2], [5.94, 3.25, 3.33], [4.04, 11.07, 5.38], [4.56, 14.54, 11.46], [5.75, 1.82, 10.54], [9.81, 4.11, 8.46], [10.88, 4.41, 12.07], [11.56, 2.16, 4.8], [11.93, 5.37, 14.53], [11.6, 7.28, 9.21], [7.86, 7.54, 10.41], [4.69, 9.05, 7.16], [13.37, 0.68, 11.56], [12.87, 12.81, 13.16], [6.69, 10.79, 11.72], [3.83, 5.45, 8.32], [6.84, 4.22, 5.74], [11.94, 10.44, 1.48], [12.86, 7.85, 1.95], [12.93, 2.68, 8.0], [3.47, 6.33, 1.41], [8.2, 11.01, 4.3], [8.22, 4.1, 12.91], [15.01, 12.07, 4.01], [7.29, 5.21, 9.13], [7.66, 14.55, 4.39], [3.06, 9.96, 13.7], [3.87, 14.05, 8.23], [0.66, 10.49, 7.75], [5.6, 14.33, 14.02], [1.75, 2.26, 10.17], [7.5, 3.88, 1.0], [1.15, 7.93, 4.45], [9.06, 14.27, 11.38], [11.42, 13.75, 2.48], [8.1, 2.21, 7.32], [0.41, 0.74, 3.39], [9.04, 10.61, 8.64], [14.62, 14.92, 7.58], [12.37, 8.98, 12.52], [9.18, 11.77, 14.75], [9.21, 7.69, 14.4], [1.27, 14.07, 14.47], [9.97, 0.76, 13.82], [3.36, 2.17, 1.02], [11.2, 3.43, 2.38], [10.78, 13.79, 6.72], [4.66, 3.69, 12.23], [3.68, 1.23, 6.44], [6.42, 10.08, 1.27]]}}, "density": {"method": "The volume that VASP's r²SCAN+rVV10 gave after the learned potential's quench.", "known_error": "It was about 4% under the measured density in 32 chalcogenide glasses and films.", "g_per_cm3": 5.13}, "thermal_conductivity": {"method": "Calculated by the harmonic theory of Allen and Feldman, in r²SCAN+rVV10 without spin, by our plane-wave PAW DFT code. That relaxed the cell's atoms again at its volume, to 0.003 eV/Å, and found its force constants by perturbation theory, at 300 eV and Γ. They were interpolated to 4×4×4 wavevectors. The long-ranged forces of the Born charges are left out in this cell, and the levels there are smeared by 0.05 eV. A mode's diffusivity sums its couplings to the others by the heat flux, and we gave that sum's delta function a Gaussian's standard deviation of 0.29 meV, which is four spacings of the lower half of the modes. The modes have Bose–Einstein statistics, and the structure is frozen at every temperature. Anharmonicity, the long free paths of sound waves, any electrons' heat and a film's interfaces are left out.", "known_error": "It usually reads low, and it failed its check on changes. For about 35 chalcogenide glasses and films at room temperature, it gave a median of about 0.75 of the measured value, and 0.6 to 1.15 for eight in ten. Most bulk selenides read about 0.7, as did Ge₂Sb₂Te₅, the best-measured film, while one laboratory's films and two Te-rich glasses mostly read high. It followed the changes among bulk Ge–Ga–Se glasses, but among like tellurides it did worse than assuming none. Other temperatures are unchecked, and many such glasses soften or crystallise below 600 K.", "at_300_k_w_per_m_k": 0.115, "along_x_y_and_z_at_300_k_w_per_m_k": [0.0959, 0.122, 0.128], "by_temperature_w_per_m_k": {"100 K": 0.109, "150 K": 0.113, "200 K": 0.114, "250 K": 0.115, "300 K": 0.115, "400 K": 0.116, "500 K": 0.116, "600 K": 0.116}, "notes_on_the_results": {"cautions": ["Its response to a field was very uneven, or off by over 10% by the program's estimate, so it was run again without the field."]}}, "run_times": ["r²SCAN+rVV10 relaxation, perturbation theory with a field and Allen–Feldman sums in our DFT code (100 atoms): 2,834 s on 16 vCPUs (AMD EPYC).", "r²SCAN+rVV10 relaxation, perturbation theory and Allen–Feldman sums in our DFT code (100 atoms): 2,985 s on 16 vCPUs (AMD EPYC)."]}